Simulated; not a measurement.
{"formula": "C3H10Cu2N14", "space_group": "P-1", "property": "band gap", "method": {"name": "HSE06, without phonons or spin–orbit coupling", "program": "dft", "known_error": "In our tests on 44 magnetic insulators of 3d metals, HSE06 missed the measured gap, mostly an edge of absorption, by 0.7 eV on average, and was usually too wide."}, "notes": ["Whether the gap is direct is judged in the zone of the magnetic cell, which is twice as large as the crystal's primitive cell and folds its bands.", "Excitations within a partly filled d shell can absorb light far below this gap.", "The remaining notes are on the crystal's structure and ground state.", "r²SCAN makes azides too stable beside N₂. So an azide can seem stable though the real one would release energy by giving off N₂.", "r²SCAN+rVV10 can choose the wrong magnetic order, or give one to a crystal that really has none."], "values": {"band_gap_eV": 2.57, "gap_type": "direct", "least_direct_gap_eV": 2.57, "sizes_of_the_largest_moments_within_atomic_spheres_μB": {"Cu": 0.68}}, "structure": {"cell": {"a": 7.387, "b": 8.107, "c": 9.778, "alpha": 91.55, "beta": 92.94, "gamma": 98.61}, "sites": [["Cu", "2i", 0.1951, 0.4273, 0.4731], ["Cu", "2i", 0.22, 0.7188, 0.6847], ["C", "2i", 0.1185, 0.9838, 0.8461], ["C", "2i", 0.1853, 0.6461, 0.9748], ["C", "2i", 0.2902, 0.936, 0.9152], ["N", "2i", 0.1168, 0.6612, 0.4891], ["N", "2i", 0.1126, 0.9306, 0.6998], ["N", "2i", 0.1543, 0.4283, 0.2754], ["N", "2i", 0.1515, 0.7554, 0.3964], ["N", "2i", 0.1804, 0.8416, 0.3071], ["N", "2i", 0.2336, 0.3495, 0.2], ["N", "2i", 0.2577, 0.1991, 0.4818], ["N", "2i", 0.299, 0.4975, 0.6599], ["N", "2i", 0.3035, 0.2753, 0.1205], ["N", "2i", 0.2965, 0.7573, 0.8844], ["N", "2i", 0.3706, 0.4104, 0.738], ["N", "2i", 0.3937, 0.1663, 0.433], ["N", "2i", 0.4393, 0.3261, 0.8097], ["N", "2i", 0.4778, 0.8738, 0.6127], ["H", "2i", -0.0178, 0.9178, 0.6568], ["H", "2i", -0.0049, 0.9203, 0.8897], ["H", "2i", 0.0437, 0.6688, 0.9661], ["H", "2i", 0.1187, 0.1181, 0.8588], ["H", "2i", 0.19, 0.0182, 0.6452], ["H", "2i", 0.1897, 0.5167, 0.944], ["H", "2i", 0.2374, 0.6681, 0.0813], ["H", "2i", 0.2945, 0.9615, 0.0258], ["H", "2i", 0.4103, 0.0081, 0.8734], ["H", "2i", 0.43, 0.7372, 0.8955]], "relaxed_in": "r²SCAN+rVV10", "starting_structure": "a measured one from the Crystallography Open Database"}, "ground_state": {"method": "r²SCAN+rVV10", "program": "dft", "energy_above_hull_meV_per_atom": 357, "band_gap_eV": 1.02, "magnetic_order": "antiferromagnetic"}, "notes_on_the_results": {"notes": ["The remaining notes are on the crystal's structure and ground state.", "Its volume ends 6% smaller than in the measured structure from which it began. The calculation leaves out thermal and zero-point expansion."]}, "run_times": {"this_property": ["HSE06 single point with band energies (116 atoms, 6 k-points, bands at 2 k-points, spin-polarised): 2.2 min on 32 vCPUs (AMD EPYC)."]}}